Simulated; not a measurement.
{"formula": "RbNa2ScI6", "space_group": "R3", "property": "electric field gradients and quadrupole couplings", "method": {"name": "r²SCAN+rVV10", "program": "dft", "known_error": "In our tests on 74 crystals, 83 quadrupole couplings of various elements lay typically 10% from the measured ones, and within 25% four times in five, though small ones can be far off."}, "notes": ["The gradients are for atoms at rest. Vzz is the tensor's principal value of largest size. A coupling is the size of eQVzz/h, for the isotope's tabulated quadrupole moment Q (Stone, IAEA, INDC(NDS)-0833, 2021). A site's number counts its element's sites in the structure's order.", "Spin–orbit coupling is left out, which can move the gradients at and beside I. In our tests it moved some heavy elements' by next to nothing, and Bi's in Bi₂Se₃ by over half.", "The remaining notes are on the crystal's structure and ground state.", "The gap of a halide in r²SCAN+rVV10 is typically 25 to 35% too narrow, by our tests.", "With spin–orbit coupling a gap in r²SCAN+rVV10 is usually too narrow, so it needn't be nearer the real one than the gap without."], "structure": {"cell": {"a": 7.933, "c": 21.913}, "sites": [["Rb", "3a", 0, 0, 0], ["Na", "3a", 0, 0, 0.1848], ["Na", "3a", 0, 0, 0.7031], ["Sc", "3a", 0, 0, 0.5173], ["I", "9b", 0.0043, 0.3073, 0.4434], ["I", "9b", 0.0736, 0.7194, 0.2648]], "relaxed_in": "r²SCAN+rVV10", "starting_structure": "a calculated one from the Alexandria database"}, "values": {"sites": {"Rb": {"Vzz_1e21_V_per_m2": 1.04, "asymmetry": 0.0, "isotope": "87Rb", "quadrupole_coupling_size_MHz": 3.36, "highest_NQR_line_MHz": 1.68}, "Na1": {"Vzz_1e21_V_per_m2": 0.151, "asymmetry": 0.0, "isotope": "23Na", "quadrupole_coupling_size_MHz": 0.379, "highest_NQR_line_MHz": 0.189}, "Na2": {"Vzz_1e21_V_per_m2": -0.111, "asymmetry": 0.0, "isotope": "23Na", "quadrupole_coupling_size_MHz": 0.279, "highest_NQR_line_MHz": 0.14}, "Sc": {"Vzz_1e21_V_per_m2": -0.21, "asymmetry": 0.0, "isotope": "45Sc", "quadrupole_coupling_size_MHz": 1.1, "highest_NQR_line_MHz": 0.236}, "I1": {"Vzz_1e21_V_per_m2": 21.0, "asymmetry": 0.51, "Vzz_axis": "towards a neighbouring Sc", "isotope": "127I", "quadrupole_coupling_size_MHz": 350, "highest_NQR_line_MHz": 100}, "I2": {"Vzz_1e21_V_per_m2": 18.3, "asymmetry": 0.55, "Vzz_axis": "towards a neighbouring Sc", "isotope": "127I", "quadrupole_coupling_size_MHz": 305, "highest_NQR_line_MHz": 86.9}}}, "ground_state": {"method": "r²SCAN+rVV10", "program": "dft", "energy_above_hull_meV_per_atom": 51, "magnetic_order": "none"}, "notes_on_the_results": {"notes": ["By Löwdin's projections, I1's p orbital along the axis of Vzz holds 1.76 electrons, and the two across it 1.90 each on average; I2's p orbital along the axis of Vzz holds 1.75 electrons, and the two across it 1.90 each on average. These counts move charge from anions to cations, so they compare only between sites with like neighbours, and to about 0.03 electron. In our tests an imbalance of under 0.2 electron followed the gradient poorly."]}, "run_times": {"this_property": ["r²SCAN+rVV10 single point with electric field gradients (10 atoms, 100 k-points): 55 s on 4 vCPUs (Intel Xeon).", "r²SCAN+rVV10 single point (10 atoms, 100 k-points): 68 s on 4 vCPUs (Intel Xeon).", "Together these used 8.2 vCPU-minutes."]}}